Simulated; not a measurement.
{"formula": "Ta3As", "space_group": "C2/c", "property": "Bader charges", "method": {"name": "r²SCAN, with Bader's analysis of the density", "program": "our DFT code", "known_error": "In our tests on over 100 crystals, our DFT code's and VASP's mean charges of an element differed by 0.01 e in the median, and by about 0.3 e at most, in perchlorates, where our DFT code's match a calculation with all the electrons."}, "notes": ["Sites are numbered by element in the order of the structure's list, and are given only where an element's atoms differ by 0.05 e or more.", "A Bader charge is not an oxidation state: in a salt it's usually smaller, and in an alloy it also counts how the atoms share the space.", "Our own script averages the atoms' charges, and gives any maximum of the density on a bond between two like atoms of a non-metal or metalloid to those atoms.", "Electrons between the atoms, as in an electride, count as an atom's unless the density has a maximum there.", "The values leave out spin–orbit coupling.", "The remaining notes are on the crystal's structure and ground state.", "A real form can lie above another if it is made at high pressure or temperature. DFT can also misrank two forms, as r²SCAN puts rutile above anatase, and hcp Co above bcc."], "values": {"mean_charges_e": {"Ta": 0.53, "As": -1.58}, "charges_of_unlike_sites_e": {"Ta1": 0.4, "Ta2": 0.67, "Ta3": 0.69, "Ta4": 0.49, "Ta5": 0.45, "Ta6": 0.48}, "mean_basin_volumes_Å3": {"Ta": 16.6, "As": 18.7}}, "structure": {"cell": {"a": 14.718, "b": 5.108, "c": 14.573, "beta": 90.67}, "sites": [["Ta", "8f", 0.0485, 0.251, 0.0062], ["Ta", "8f", 0.0663, -0.0018, 0.3292], ["Ta", "8f", 0.0743, 0.4897, 0.6776], ["Ta", "8f", 0.1588, 0.246, 0.5044], ["Ta", "8f", 0.2417, 0.2425, 0.2976], ["Ta", "8f", 0.2471, 0.2305, 0.9091], ["As", "8f", 0.1001, 0.4996, 0.8595], ["As", "8f", 0.1141, 0.0136, 0.1563]], "relaxed_in": "r²SCAN", "starting_structure": "a calculated one from the Materials Project"}, "ground_state": {"method": "r²SCAN", "program": "our DFT code", "energy_above_hull_meV_per_atom": 11, "magnetic_order": "none"}, "notes_on_the_results": {"notes": ["The remaining notes are on the crystal's structure and ground state.", "The crystal lies 11 meV per atom above another structure of this formula, one from the Materials Project in space group P4_2/n."]}, "run_times": {"this_property": ["Our DFT code, r²SCAN single point with Bader charges (32 atoms, 160 k-points): 93 s on 16 vCPUs (AMD EPYC)."]}}